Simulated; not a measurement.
{"formula": "CrPO4", "space_group": "Pnma", "property": "effective masses", "method": {"name": "r²SCAN+U without spin–orbit coupling or phonons, as the bare bands' conductivity masses, averaged over each edge's carriers at 300 K", "program": "The DFT code and BoltzTraP2 26.3.1"}, "notes": ["A carrier's mass is the harmonic mean over directions.", "The distance to the next band is the least at one k-point, among the states within 0.1 eV of the edge.", "A density-of-states mass is that of one band with both spins which would hold as many carriers.", "The moments are held in their order, which a real crystal may have lost at 300 K. Another order, even of nearly the same energy, can halve or double a heavy mass.", "These masses can depend strongly on the U, and with the same U two codes differed by a quarter in one of our tests. Real carriers in such a crystal may hop as small polarons, which are left out.", "Coordinates of k are in the reciprocal axes of the conventional cell.", "The remaining notes are on the crystal's structure and ground state.", "In our tests on oxides, the gap in r²SCAN with a U missed measured ones by 0.5 eV on average, and was about as often too wide as too narrow.", "r²SCAN+U can choose the wrong magnetic order, or give one to a crystal that really has none."], "caution": "Some of these results are doubtful; see the notes after them.", "values": {"electron_mass_mₑ": 4.5, "electron_masses_by_direction_mₑ": {"along b": 2.5, "along c": 4.3, "along a": 33}, "electron_density_of_states_mass_mₑ": 6.8, "effective_density_of_conduction_states_at_300_K_per_cm3": 4.5e+20, "conduction_bottom_at": "near k = (0, 0.2, 0)", "distance_to_the_next_conduction_band_of_its_spin_eV": 0.0, "distance_to_the_conduction_bottom_of_the_other_spin_eV": 1.23, "hole_mass_mₑ": 3.4, "hole_masses_by_direction_mₑ": {"along a": 2.2, "along c": 3.6, "along b": 5.9}, "hole_density_of_states_mass_mₑ": 4.7, "effective_density_of_valence_states_at_300_K_per_cm3": 2.5e+20, "valence_top_at": "zone-boundary point k = (0, 0.5, 0)", "distance_to_the_next_valence_band_of_its_spin_eV": 0.0, "distance_to_the_valence_top_of_the_other_spin_eV": 0.88}, "structure": {"cell": {"a": 9.739, "b": 5.619, "c": 4.694}, "sites": [["Cr", "4c", 0.2307, 0.25, 0.0521], ["P", "4c", 0.4127, 0.25, 0.6146], ["O", "4c", 0.0642, 0.25, 0.8202], ["O", "4c", 0.3884, 0.25, 0.2975], ["O", "8d", 0.1646, 0.5388, 0.2685]], "relaxed_in": "r²SCAN+U (U = 1 eV on Cr)", "starting_structure": "a calculated one from the Alexandria database"}, "ground_state": {"method": "r²SCAN+U", "program": "dft", "energy_above_hull_meV_per_atom": 28, "magnetic_order": "ferromagnetic", "kind_of_order_is_decided_in_this_method": false}, "notes_on_the_results": {"notes": ["Two bands of one spin meet at the valence top, to within 5 meV.", "HSE06 puts the valence top at Γ, so the holes' masses may differ from these.", "The remaining notes are on the crystal's structure and ground state.", "The crystal lies 28 meV per atom above another structure of this formula, a measured one (COD 1544344) in space group Imma.", "The magnetic order is undecided, since the lowest states are too close to rank with confidence.", "The gap depends on the order: in r²SCAN+U and on the same k-points, another state, with opposed spins and no net moment, has a gap that is 0.15 eV wider."], "on_the_method": {"known_error": "We have no test on magnets or on bands as narrow as its electrons' and holes', whose masses depend strongly on the functional and the U, and whose real carriers often hop as small polarons."}}, "run_times": {"this_property": ["r²SCAN+U single point with band energies, 7 runs (24 atoms, 144 k-points, spin-polarised): from 15 s (bands at 2 k-points) to 57 s (bands at 320 k-points) on 16 vCPUs, summing to 4.1 min.", "BoltzTraP2, band interpolation and Boltzmann transport (24 atoms, 11 bands, 666 irreducible k-points): 20 s on 4 vCPUs (Intel Xeon).", "Together these used 67 vCPU-minutes."]}}